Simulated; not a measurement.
{"material": "In(101) on PdCoO₂(01−11) (delafossite structure)", "family": "metal films on ceramics with which they would react", "design": {"metal": "In(101)", "substrate": "PdCoO2(01-11)"}, "interface": "In(101) on PdCoO₂(01−11) (delafossite structure)", "metal_structure": "body-centred tetragonal", "model": "A clean film on a clean face, at 0 K. It is strained to a common cell with at least six of its atoms to a layer, and never to a smaller one or a multiple of that, even where the two lattices match, so it usually meets the face at many different sites. The work of adhesion is the work to part them, or twice the metal's surface energy if that is less. The contact angle follows from it by the Young–Dupré equation.", "method": "r²SCAN+rVV10 with PAW at 450 eV, in the DFT code. The learned potential PET-MAD searched for the face's reconstruction and the film's placing, and DFT relaxed the lowest that it found, with the ceramic's lower half held and the film's outer layers rigid. There is no dipole correction. Each material's crystal and surface energy, and an insulator's band edges, were calculated once beforehand, and aren't among this design's timed runs.", "check_against_measurements": {"summary": "This method failed its check. On 45 pairs that would react, changes in the work of adhesion were 1.3 J/m² from those of liquid drops, mostly read at second hand, where 0.45 was allowed and predicting none gives 0.94. Under half of the large changes had the right sign. The drops' works were divided by 0.78, for temperature. A real drop lies on the products of its reaction, while this film lies on the unreacted crystal. The angle was not scored, and the height and any barrier are unchecked.", "properties": {}}, "caution": "Some of these results are doubtful; see the notes after them.", "work_of_adhesion_J_per_m2": 1.03, "work_to_part_J_per_m2": 2.09, "work_to_part_before_sides_relax_J_per_m2": 2.55, "work_to_part_by_PET_MAD_J_per_m2": 1.73, "given_back_as_sides_relax_J_per_m2": {"film": 0.18, "ceramic": 0.28}, "contact_angle_degrees": 0, "metal_surface_energy_J_per_m2": 0.52, "ceramic_surface_energy_mean_of_both_faces_J_per_m2": 2.19, "first_layer_above_highest_ceramic_atom_angstrom": 1.07, "first_layer_to_nearest_ceramic_atom": {"In–Co": {"least_angstrom": 2.63, "mean_angstrom": 3.2, "film_atoms": 11, "film_atoms_near_the_least": 3, "near_means_within_angstrom": 0.35}, "In–O": {"least_angstrom": 2.14, "mean_angstrom": 2.72, "film_atoms": 11, "film_atoms_near_the_least": 5, "near_means_within_angstrom": 0.35}, "In–Pd": {"least_angstrom": 2.72, "mean_angstrom": 3.16, "film_atoms": 11, "film_atoms_near_the_least": 6, "near_means_within_angstrom": 0.35}}, "in_the_top_angstrom_of_a_cell_of_the_bare_face": "3 O, 1 Pd and 1 Co", "area_angstrom2": 100.7, "film_principal_strains": [0.0016, -0.0381], "angle_as_laid_between_film_shortest_in_plane_bond_and_face_shortest_repeat_degrees": 31.2, "k_mesh": [5, 2, 1], "crystals": ["PdCoO₂ is indexed in R-3m, with a = 2.814 Å, c = 17.721 Å, as DFT relaxed it. It started from the Materials Project's entry mp-18919, which PET-MAD relaxed first."], "structure_relaxed_by_PET_MAD": {"cell_angstrom": [[0.441, -5.61, 0.0], [17.722, 2.805, 0.0], [0.0, 0.0, 30.086]], "elements": ["Co", "Co", "O", "O", "Pd", "Pd", "O", "O", "Co", "Co", "O", "O", "Pd", "Pd", "O", "O", "Co", "Co", "O", "O", "Pd", "Pd", "O", "O", "Co", "Co", "O", "O", "Pd", "Pd", "O", "O", "Co", "Co", "O", "O", "Pd", "Pd", "O", "O", "Co", "Co", "O", "O", "Pd", "Pd", "O", "O", "Co", "Co", "O", "O", "Pd", "Pd", "O", "O", "Co", "Co", "O", "O", "Pd", "Pd", "O", "O", "Co", "Co", "O", "O", "Pd", "Pd", "O", "O", "Co", "Co", "O", "O", "Pd", "Pd", "O", "O", "Co", "Co", "O", "O", "Pd", "Pd", "O", "O", "In", "In", "In", "In", "In", "In", "In", "In", "In", "In", "In", "In", "In", "In", "In", "In", "In", "In", "In", "In", "In", "In", "In", "In", "In", "In", "In", "In", "In", "In", "In", "In", "In", "In", "In", "In", "In", "In", "In", "In", "In", "In", "In", "In"], "positions_angstrom": [[10.095, -3.438, 6.408], [9.874, -0.633, 6.408], [14.155, 1.113, 6.125], [14.376, -1.692, 6.125], [12.182, 0.959, 6.102], [12.403, -1.846, 6.102], [10.279, 0.81, 5.5], [10.499, -1.995, 5.5], [15.427, -3.02, 6.813], [15.206, -0.215, 6.813], [2.64, -4.026, 6.949], [2.419, -1.221, 6.949], [0.71, -4.178, 7.269], [0.489, -1.373, 7.269], [16.212, 1.275, 7.46], [16.433, -1.53, 7.46], [3.272, 0.257, 7.627], [3.492, -2.548, 7.627], [8.735, -3.546, 7.639], [8.515, -0.741, 7.639], [6.742, -3.703, 8.017], [6.521, -0.898, 8.017], [4.74, -3.861, 8.253], [4.52, -1.056, 8.253], [9.407, 0.741, 8.374], [9.628, -2.064, 8.374], [14.743, -3.074, 8.519], [14.523, -0.269, 8.519], [12.751, -3.23, 8.736], [12.531, -0.425, 8.736], [10.791, -3.384, 9.066], [10.571, -0.579, 9.066], [15.473, 1.217, 9.197], [15.693, -1.588, 9.197], [2.63, 0.207, 9.355], [2.851, -2.598, 9.355], [0.662, 0.052, 9.616], [0.883, -2.753, 9.616], [16.857, -2.908, 9.886], [16.636, -0.103, 9.886], [4.02, -3.917, 10.017], [3.799, -1.112, 10.017], [8.685, 0.683, 10.148], [8.906, -2.122, 10.148], [6.708, 0.532, 10.426], [6.929, -2.276, 10.426], [4.732, 0.375, 10.719], [4.955, -2.433, 10.715], [10.075, -3.442, 10.822], [9.857, -0.639, 10.82], [14.738, 1.161, 10.944], [14.961, -1.643, 10.942], [12.761, 1.004, 11.184], [12.981, -1.801, 11.176], [10.802, 0.847, 11.496], [11.026, -1.959, 11.492], [16.121, -2.959, 11.634], [15.902, -0.162, 11.634], [3.283, -3.972, 11.769], [3.063, -1.164, 11.766], [1.301, -4.13, 12.025], [1.082, -1.321, 12.026], [16.837, 1.328, 12.314], [17.063, -1.478, 12.327], [3.996, 0.321, 12.48], [4.217, -2.486, 12.473], [9.364, -3.509, 12.583], [9.15, -0.7, 12.575], [7.366, -3.653, 12.818], [7.158, -0.841, 12.803], [5.405, -3.799, 13.146], [5.196, -1.0, 13.118], [10.098, 0.78, 13.267], [10.3, -2.027, 13.283], [15.37, -3.014, 13.375], [15.155, -0.222, 13.373], [13.369, -3.172, 13.626], [13.156, -0.385, 13.621], [11.398, -3.354, 14.024], [11.178, -0.555, 14.014], [16.067, 1.267, 14.07], [16.279, -1.541, 14.141], [3.187, 0.246, 14.195], [3.397, -2.532, 14.171], [1.192, 0.076, 14.484], [1.412, -2.702, 14.469], [17.356, -2.89, 14.905], [17.142, -0.043, 14.884], [16.887, -4.404, 16.743], [20.222, -4.101, 16.84], [22.803, -3.845, 15.275], [26.324, -4.939, 15.066], [29.277, -3.586, 16.276], [32.497, -4.464, 15.939], [19.111, -6.999, 16.759], [22.854, -6.648, 15.281], [25.612, -2.174, 15.234], [28.341, -0.822, 16.154], [31.616, -1.673, 16.006], [18.636, -3.908, 19.38], [22.464, -3.882, 19.098], [25.378, -3.918, 17.876], [28.203, -3.868, 19.244], [31.598, -3.889, 18.928], [17.184, -6.769, 19.108], [20.971, -6.757, 19.22], [23.869, -6.68, 18.093], [26.725, -6.731, 19.219], [29.622, -1.035, 19.108], [32.867, -1.064, 19.242], [16.97, -2.918, 21.887], [20.232, -2.918, 21.887], [23.495, -2.918, 21.887], [26.757, -2.918, 21.887], [30.02, -2.918, 21.887], [33.282, -2.918, 21.887], [18.822, -5.723, 21.887], [22.084, -5.723, 21.887], [25.346, -5.723, 21.887], [28.609, -5.723, 21.887], [31.871, -5.723, 21.887], [17.283, -4.878, 24.586], [20.545, -4.878, 24.586], [23.807, -4.878, 24.586], [27.07, -4.878, 24.586], [30.332, -4.878, 24.586], [33.594, -4.878, 24.586], [19.134, -7.684, 24.586], [21.956, -2.073, 24.586], [25.218, -2.073, 24.586], [28.48, -2.073, 24.586], [31.743, -2.073, 24.586]]}, "structure_relaxed_by_DFT": {"cell_angstrom": [[0.441, -5.61, 0.0], [17.722, 2.805, 0.0], [0.0, 0.0, 30.086]], "elements": ["Co", "Co", "O", "O", "Pd", "Pd", "O", "O", "Co", "Co", "O", "O", "Pd", "Pd", "O", "O", "Co", "Co", "O", "O", "Pd", "Pd", "O", "O", "Co", "Co", "O", "O", "Pd", "Pd", "O", "O", "Co", "Co", "O", "O", "Pd", "Pd", "O", "O", "Co", "Co", "O", "O", "Pd", "Pd", "O", "O", "Co", "Co", "O", "O", "Pd", "Pd", "O", "O", "Co", "Co", "O", "O", "Pd", "Pd", "O", "O", "Co", "Co", "O", "O", "Pd", "Pd", "O", "O", "Co", "Co", "O", "O", "Pd", "Pd", "O", "O", "Co", "Co", "O", "O", "Pd", "Pd", "O", "O", "In", "In", "In", "In", "In", "In", "In", "In", "In", "In", "In", "In", "In", "In", "In", "In", "In", "In", "In", "In", "In", "In", "In", "In", "In", "In", "In", "In", "In", "In", "In", "In", "In", "In", "In", "In", "In", "In", "In", "In", "In", "In", "In", "In"], "positions_angstrom": [[10.095, -3.438, 6.408], [9.874, -0.633, 6.408], [14.155, 1.113, 6.125], [14.376, -1.692, 6.125], [12.182, 0.959, 6.102], [12.403, -1.846, 6.102], [10.279, 0.81, 5.5], [10.499, -1.995, 5.5], [15.427, -3.02, 6.813], [15.206, -0.215, 6.813], [2.64, -4.026, 6.949], [2.419, -1.221, 6.949], [0.71, -4.178, 7.269], [0.489, -1.373, 7.269], [16.212, 1.275, 7.46], [16.433, -1.53, 7.46], [3.272, 0.257, 7.627], [3.492, -2.548, 7.627], [8.735, -3.546, 7.639], [8.515, -0.741, 7.639], [6.742, -3.703, 8.017], [6.521, -0.898, 8.017], [4.74, -3.861, 8.253], [4.52, -1.056, 8.253], [9.407, 0.741, 8.374], [9.628, -2.064, 8.374], [14.743, -3.074, 8.519], [14.523, -0.269, 8.519], [12.751, -3.23, 8.736], [12.531, -0.425, 8.736], [10.791, -3.384, 9.066], [10.571, -0.579, 9.066], [15.473, 1.217, 9.197], [15.693, -1.588, 9.197], [2.63, 0.207, 9.355], [2.851, -2.598, 9.355], [0.662, 0.052, 9.616], [0.883, -2.753, 9.616], [16.857, -2.908, 9.886], [16.636, -0.103, 9.886], [4.02, -3.917, 10.017], [3.799, -1.112, 10.017], [8.685, 0.683, 10.148], [8.906, -2.122, 10.148], [6.715, 0.529, 10.406], [6.936, -2.278, 10.407], [4.743, 0.374, 10.698], [4.964, -2.433, 10.696], [10.079, -3.442, 10.818], [9.861, -0.639, 10.817], [14.733, 1.159, 10.936], [14.956, -1.646, 10.936], [12.755, 1.002, 11.178], [12.976, -1.803, 11.17], [10.801, 0.845, 11.495], [11.026, -1.959, 11.484], [16.12, -2.961, 11.626], [15.901, -0.165, 11.625], [3.282, -3.977, 11.762], [3.062, -1.17, 11.759], [1.297, -4.134, 12.01], [1.08, -1.327, 12.013], [16.838, 1.326, 12.302], [17.065, -1.481, 12.309], [4.002, 0.316, 12.463], [4.221, -2.492, 12.458], [9.348, -3.51, 12.548], [9.135, -0.698, 12.545], [7.359, -3.658, 12.778], [7.156, -0.849, 12.766], [5.399, -3.806, 13.132], [5.194, -1.006, 13.1], [10.045, 0.78, 13.273], [10.25, -2.027, 13.288], [15.352, -3.019, 13.337], [15.136, -0.225, 13.334], [13.36, -3.174, 13.587], [13.147, -0.385, 13.59], [11.389, -3.35, 13.989], [11.171, -0.553, 13.993], [16.029, 1.261, 14.05], [16.237, -1.545, 14.125], [3.199, 0.235, 14.168], [3.412, -2.538, 14.152], [1.207, 0.071, 14.434], [1.428, -2.707, 14.426], [17.366, -2.879, 14.856], [17.156, -0.053, 14.832], [16.87, -4.418, 16.662], [20.225, -4.126, 16.812], [22.816, -3.85, 15.25], [26.28, -4.965, 15.081], [29.297, -3.701, 16.209], [32.536, -4.408, 15.983], [18.98, -7.033, 16.671], [22.836, -6.662, 15.268], [25.659, -2.192, 15.168], [28.299, -0.936, 16.051], [31.587, -1.627, 15.985], [18.51, -3.903, 19.251], [22.442, -3.84, 18.981], [25.32, -3.802, 17.808], [28.133, -3.794, 19.104], [31.462, -3.838, 18.922], [16.977, -6.777, 18.931], [20.966, -6.76, 19.031], [23.919, -6.614, 18.018], [26.771, -6.618, 19.071], [29.568, -0.992, 18.911], [32.747, -1.045, 19.088], [16.983, -2.91, 21.766], [20.246, -2.91, 21.766], [23.508, -2.91, 21.766], [26.77, -2.91, 21.766], [30.033, -2.91, 21.766], [33.295, -2.91, 21.766], [18.835, -5.715, 21.766], [22.098, -5.715, 21.766], [25.36, -5.715, 21.766], [28.622, -5.715, 21.766], [31.885, -5.715, 21.766], [17.296, -4.87, 24.465], [20.558, -4.87, 24.465], [23.821, -4.87, 24.465], [27.083, -4.87, 24.465], [30.346, -4.87, 24.465], [33.608, -4.87, 24.465], [19.148, -7.676, 24.465], [21.969, -2.065, 24.465], [25.231, -2.065, 24.465], [28.494, -2.065, 24.465], [31.756, -2.065, 24.465]]}, "work_of_adhesion_is_capped": "The calculated work to part is larger than the metal's own work of cohesion, so the work of adhesion is the latter. The work to part is the interface's, and a margin of under about 0.1 J/m² doesn't settle which would break first.", "notes_on_the_results": {"known_limit": "There is no Hubbard U, and no spin unless the metal is a magnet, so the oxide's metal ions at the cut face may be poorly described. ", "warnings": ["The first layer's atoms have moved sideways against one another by 0.7 Å in rms, so that layer has turned or rearranged under the rest of the film, and the results are for that structure. In PET-MAD this placing takes 1.73 J/m² to part, against a median of 1.71 for all 16.", "In every placing that PET-MAD tried, some atom left its layer, so this interface is not abrupt.", "By PET-MAD's energies of known phases, these two would react, by 0.41 eV an atom. This is their contact before any new phase has grown."]}, "run_times": ["search of a film's placings with PET-MAD (132 atoms): 182 s on 16 vCPUs (AMD EPYC).", "r²SCAN+rVV10 relaxation of a slab, 5 runs (44 to 132 atoms): 127 to 927 s each on 16 vCPUs (Intel Xeon)."]}